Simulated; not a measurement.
{"formula": "SrPtO3", "space_group": "Cmcm", "property": "infrared spectrum", "method": {"name": "r²SCAN, from the harmonic vibrations at Γ and the Born charges", "program": "dft", "known_error": "In our tests of r²SCAN on 200 measured infrared and Raman lines of 41 crystals, half of the frequencies were within 1.6% and nine in ten within 7%, soft ones worst, but no intensity was compared with a measurement."}, "notes": ["By symmetry, the optical modes are 4Ag + 3B1g + B2g + 4B3g, seen in Raman spectra alone; 5B1u + 5B2u + 3B3u, seen in infrared spectra alone; and 2Au, seen in neither.", "Only a few kinds of bond are examined in naming a mode's motion, so it may also stretch others.", "The lines are at their harmonic, transverse frequencies. Stability away from Γ wasn't calculated. Intensities are areas, averaged over directions and for a mole of the formula as it's written. A relative one has the largest as 100, and is null where symmetry forbids the line. Brackets give the direction of the field that is absorbed. Only the main shares of the kinetic energy are given.", "The values leave out spin–orbit coupling.", "The remaining notes are on the crystal's structure and ground state.", "In our tests on compounds of Rh, Ir, Pd, Pt or Au with oxygen or a halogen, the gap in r²SCAN was typically 30 to 50% narrower than HSE06's, which may itself be too wide."], "values": {"infrared_active_lines": 13, "strongest_line_cm-1": 490, "its_intensity_km_per_mol": 1308, "total_intensity_km_per_mol": 2999, "highest_polar_longitudinal_frequency_cm-1": 651, "lines": [{"frequency_cm-1": 107, "symmetry": "B1g", "relative_intensity": null, "raman_active": true, "kinetic_energy": "Sr 91%"}, {"frequency_cm-1": 109, "symmetry": "Au", "relative_intensity": null, "raman_active": false, "kinetic_energy": "Pt 88%"}, {"frequency_cm-1": 118, "symmetry": "B1u (∥ c)", "relative_intensity": 0, "raman_active": false, "kinetic_energy": "Pt 82%"}, {"frequency_cm-1": 129, "symmetry": "B3u (∥ a)", "relative_intensity": 1, "raman_active": false, "kinetic_energy": "Sr 69%, Pt 29%"}, {"frequency_cm-1": 151, "symmetry": "B1u (∥ c)", "relative_intensity": 5, "raman_active": false, "kinetic_energy": "Sr 69%, Pt 29%"}, {"frequency_cm-1": 152, "symmetry": "Ag", "relative_intensity": null, "raman_active": true, "kinetic_energy": "Sr 97%"}, {"frequency_cm-1": 176, "symmetry": "B2u (∥ b)", "relative_intensity": 5, "raman_active": false, "kinetic_energy": "Pt 71%, Sr 21%"}, {"frequency_cm-1": 199, "symmetry": "B3g", "relative_intensity": null, "raman_active": true, "kinetic_energy": "Sr 99%"}, {"frequency_cm-1": 203, "symmetry": "B2u (∥ b)", "relative_intensity": 8, "raman_active": false, "kinetic_energy": "Sr 52%, Pt 42%"}, {"frequency_cm-1": 274, "symmetry": "B1g", "relative_intensity": null, "raman_active": true, "kinetic_energy": "O 92%"}, {"frequency_cm-1": 287, "symmetry": "B3g", "relative_intensity": null, "raman_active": true, "kinetic_energy": "O 100%"}, {"frequency_cm-1": 309, "symmetry": "B3u (∥ a)", "relative_intensity": 8, "raman_active": false, "kinetic_energy": "O 94%"}, {"frequency_cm-1": 320, "symmetry": "Ag", "relative_intensity": null, "raman_active": true, "kinetic_energy": "O 100%"}, {"frequency_cm-1": 390, "symmetry": "B1u (∥ c)", "relative_intensity": 10, "raman_active": false, "kinetic_energy": "O 90%"}, {"frequency_cm-1": 425, "symmetry": "B2u (∥ b)", "relative_intensity": 2, "raman_active": false, "kinetic_energy": "O 93%"}, {"frequency_cm-1": 465, "symmetry": "Ag", "relative_intensity": null, "raman_active": true, "kinetic_energy": "O 97%"}, {"frequency_cm-1": 486, "symmetry": "Au", "relative_intensity": null, "raman_active": false, "kinetic_energy": "O 88%", "motion": "stretches Pt–O"}, {"frequency_cm-1": 490, "symmetry": "B3u (∥ a)", "relative_intensity": 100, "raman_active": false, "kinetic_energy": "O 89%", "motion": "stretches Pt–O"}, {"frequency_cm-1": 510, "symmetry": "B1u (∥ c)", "relative_intensity": 2, "raman_active": false, "kinetic_energy": "O 86%", "motion": "stretches Pt–O"}, {"frequency_cm-1": 530, "symmetry": "B2u (∥ b)", "relative_intensity": 20, "raman_active": false, "kinetic_energy": "O 88%", "motion": "stretches Pt–O"}, {"frequency_cm-1": 533, "symmetry": "B1g", "relative_intensity": null, "raman_active": true, "kinetic_energy": "O 100%", "motion": "stretches Pt–O"}, {"frequency_cm-1": 533, "symmetry": "B2g", "relative_intensity": null, "raman_active": true, "kinetic_energy": "O 100%", "motion": "stretches Pt–O"}, {"frequency_cm-1": 553, "symmetry": "B3g", "relative_intensity": null, "raman_active": true, "kinetic_energy": "O 100%", "motion": "stretches Pt–O"}, {"frequency_cm-1": 562, "symmetry": "B2u (∥ b)", "relative_intensity": 9, "raman_active": false, "kinetic_energy": "O 91%"}, {"frequency_cm-1": 568, "symmetry": "Ag", "relative_intensity": null, "raman_active": true, "kinetic_energy": "O 100%", "motion": "stretches Pt–O"}, {"frequency_cm-1": 578, "symmetry": "B1u (∥ c)", "relative_intensity": 59, "raman_active": false, "kinetic_energy": "O 93%", "motion": "stretches Pt–O"}, {"frequency_cm-1": 635, "symmetry": "B3g", "relative_intensity": null, "raman_active": true, "kinetic_energy": "O 100%", "motion": "stretches Pt–O"}]}, "structure": {"cell": {"a": 3.206, "b": 10.28, "c": 7.56}, "sites": [["Sr", "4c", 0, 0.2483, 0.25], ["Pt", "4a", 0, 0, 0], ["O", "4c", 0, 0.9275, 0.25], ["O", "8f", 0, 0.3786, 0.5436]], "relaxed_in": "r²SCAN", "starting_structure": "a calculated one from the Open Quantum Materials Database"}, "ground_state": {"method": "r²SCAN", "program": "dft", "energy_above_hull_meV_per_atom": 0, "magnetic_order": "none"}, "notes_on_the_results": {"notes": ["The Born charges, as means over directions and each element's atoms, are 2.73 for Sr, 3.03 for Pt and −1.92 for O. A line's dipole needn't follow from the mean Born charges, since their principal values run from 2.32 to 3.49 for Sr, from 0.55 to 4.94 for Pt and from −3.46 to −0.94 for O."]}, "run_times": {"this_property": ["r²SCAN DFPT Γ-point phonons, permittivity and Born charges with their ground state (10 atoms, 160 k-points, further k-points of its own for the field's response): 34 s on 16 vCPUs (AMD EPYC)."]}}